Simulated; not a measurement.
{"formula": "Ba4Te2SeS", "space_group": "P2/m", "property": "Seebeck coefficient against doping and temperature", "of": {"carriers": "electrons"}, "method": {"name": "Boltzmann equation at a constant relaxation time, on HSE06's bands with spin–orbit coupling, as our own script fitted them to its levels and r²SCAN's", "program": "The DFT code and BoltzTraP2 26.3.1", "known_error": "In our only tests with gaps over 1 eV in r²SCAN, on three oxides and TiCoSb, whose gaps reach 2.2 eV, it fell short of all 14 measured coefficients, typically by a third."}, "notes": ["BoltzTraP2 interpolated the bands from 356 k-points that symmetry leaves distinct, and misses further points near the edges by about 2 meV.", "Each mass is that of one parabolic band with as many electrons and the same conductivity or Seebeck coefficient.", "The values without an axis are for grains of all orientations side by side. In so low a symmetry the axes are the conductivity's principal ones, which are found anew at each doping and temperature.", "While one sign of carrier conducts, the coefficient depends on how the relaxation time changes with energy, and not on its length. The second set of values has scattering in proportion to the density of states, which in doped crystals missed measurements by more, nearly always falling short, and sometimes had the wrong sign.", "The highest power factor is sought among the dopings of 10¹⁷ to 10²¹ per cm³ that give the coefficient the carriers' own sign, and leave the Fermi level within 0.5 eV of the gap.", "Doping only moves the Fermi level in the static crystal's bands, which is crude at 10²¹ per cm³. Phonon drag and polarons are left out, and whether the crystal can be so doped or so heated isn't calculated.", "The remaining notes are on the crystal's structure and ground state.", "The gap in r²SCAN+rVV10 is typically 20 to 30% too narrow, by our tests.", "With spin–orbit coupling a gap in r²SCAN+rVV10 is usually too narrow, so it needn't be nearer the real one than the gap without."], "values": {"net_doping_per_cm3": [1e+18, 1e+19, 1e+20, 1e+21], "seebeck_coefficient_microvolt_per_K": {"300 K": [-493, -297, -122, -31], "600 K": [-583, -385, -196, -62], "900 K": [-636, -438, -245, -89]}, "seebeck_coefficient_with_scattering_by_density_of_states_microvolt_per_K": {"300 K": [-440, -248, -89, -18], "600 K": [-534, -337, -154, -38], "900 K": [-587, -389, -199, -58]}, "seebeck_coefficient_by_axis_microvolt_per_K": {"best conducting": {"300 K": [-492, -297, -122, -32], "600 K": [-582, -385, -196, -63], "900 K": [-636, -438, -245, -89]}, "second": {"300 K": [-493, -297, -122, -30], "600 K": [-583, -385, -196, -61], "900 K": [-636, -438, -246, -88]}, "third": {"300 K": [-492, -297, -122, -31], "600 K": [-583, -385, -197, -62], "900 K": [-636, -439, -246, -89]}}, "conductivity_over_relaxation_time_1e18_per_ohm_m_s": {"300 K": [0.069, 0.69, 6.8, 63], "600 K": [0.068, 0.68, 6.7, 63], "900 K": [0.066, 0.66, 6.6, 62]}, "conductivity_over_relaxation_time_by_axis_1e18_per_ohm_m_s": {"best conducting": {"300 K": [0.07, 0.7, 7.0, 64], "600 K": [0.069, 0.69, 6.8, 63], "900 K": [0.068, 0.67, 6.7, 63]}, "second": {"300 K": [0.069, 0.69, 6.9, 63], "600 K": [0.068, 0.68, 6.8, 63], "900 K": [0.067, 0.67, 6.6, 63]}, "third": {"300 K": [0.067, 0.67, 6.7, 61], "600 K": [0.066, 0.66, 6.5, 61], "900 K": [0.065, 0.65, 6.4, 61]}}, "fermi_level_above_the_conduction_band_bottom_eV": {"300 K": [-0.08, -0.02, 0.07, 0.35], "600 K": [-0.22, -0.1, 0.04, 0.34], "900 K": [-0.38, -0.2, 0.0, 0.33]}, "conductivity_mass_in_electron_masses": {"300 K": [0.41, 0.41, 0.41, 0.45], "600 K": [0.42, 0.42, 0.42, 0.45], "900 K": [0.42, 0.43, 0.43, 0.45]}, "seebeck_mass_in_electron_masses": {"300 K": [0.99, 0.99, 0.99, 1.0], "600 K": [1.0, 1.0, 1.0, 1.1], "900 K": [1.0, 1.0, 1.0, 1.0]}, "highest_power_factor_over_relaxation_time_1e10_W_per_m_K2_s": {"300 K": 10, "600 K": 29, "900 K": 52}, "doping_at_that_power_factor_per_cm3": {"300 K": 9e+19, "600 K": 3e+20, "900 K": 5e+20}, "seebeck_coefficient_at_that_power_factor_microvolt_per_K": {"300 K": -132, "600 K": -131, "900 K": -133}, "gap_of_these_bands_eV": 2.1}, "structure": {"cell": {"a": 8.259, "b": 4.767, "c": 8.297, "beta": 109.37}, "sites": [["Ba", "2m", 0.2479, 0, 0.7322], ["Ba", "2n", 0.2603, 0.5, 0.27], ["Te", "1a", 0, 0, 0], ["Te", "1e", 0.5, 0.5, 0], ["Se", "1f", 0, 0.5, 0.5], ["S", "1g", 0.5, 0, 0.5]], "relaxed_in": "r²SCAN+rVV10", "starting_structure": "a calculated one from the Alexandria database"}, "ground_state": {"method": "r²SCAN+rVV10", "program": "dft", "energy_above_hull_meV_per_atom": 24, "magnetic_order": "none"}, "notes_on_the_results": {"notes": ["The bands are r²SCAN's, corrected by a fit to HSE06's own levels at 51 k-points. Near the edges the fit misses a point that is left out of it by about 1 meV, on average.", "The bands have a gap of 2.10 eV, against a gap of 1.74 eV in r²SCAN with spin–orbit coupling.", "Within 0.3 eV of their bottom, the conduction bands have minima at the zone-boundary point k = (0.5, 0.5, −0.5) (one valley, shared by 2 bands) and at Γ (one valley). Here k is in the reciprocal axes of the conventional cell. Valleys with a barrier of under 15 meV between them count as one."]}, "run_times": {"this_property": ["r²SCAN single point, 2 runs (8 atoms): 9 s (32 k-points) and 15 s (120 k-points) on 4 vCPUs (AMD EPYC).", "r²SCAN single point with band energies (8 atoms, 32 k-points, bands at 94 k-points): 10 s on 16 vCPUs (AMD EPYC).", "r²SCAN single point with band energies (8 atoms, 32 k-points, bands at 23 k-points): 15 s on 4 vCPUs (AMD EPYC).", "r²SCAN+SOC single point with band energies, 5 runs (8 atoms, 32 k-points): from 11 s (bands at 8 k-points) to 66 s (bands at 104 k-points) on 16 vCPUs, summing to 3.1 min.", "Gaussian-process model of a hybrid's correction to the bands, 3 runs: 2 s each on 4 vCPUs (Intel Xeon), summing to 6 s.", "HSE06+SOC single point with band energies, 2 runs (8 atoms, 12 k-points, light settings): 74 s (bands at 19 k-points) and 5.0 min (bands at 24 k-points) on 16 vCPUs (Intel Xeon).", "BoltzTraP2, band interpolation and Boltzmann transport (8 atoms, 7 bands, 356 irreducible k-points): 3 s on 4 vCPUs (Intel Xeon).", "BoltzTraP2, band interpolation and search for valleys (8 atoms, 7 bands, 356 irreducible k-points): 2 s on 4 vCPUs (Intel Xeon).", "Together these used 2.6 vCPU-hours."]}}